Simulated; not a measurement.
{"formula": "YB2", "space_group": "P6/mmm", "property": "formation and cohesive energy", "units": {"formation energy": "eV per atom", "cohesive energy": "eV per atom"}, "notes": ["The measured volume is a single paper's, mostly at room temperature, and other papers' can differ from it by 1 or 2%.", "These energies are for 0 K, without zero-point motion, and without spin–orbit coupling unless their method names it.", "The starting structure is a measured one from the Crystallography Open Database, with 3 atoms in the primitive cell.", "A method without structure_from relaxed the crystal itself. Its time sums all of its runs on this crystal, with any search of magnetic orders. A method with structure_from starts from that ground state, whose runs its time leaves out, and so does one with relaxed_again_from, which then relaxes the crystal by its own method. Runs on elements and free atoms, which many crystals share, are mostly left out too. Machines differ, so like runs' times can differ severalfold. K-points are counted before symmetry."], "calculated": {"learned potentials": [{"method": "MACE-MPA-0 (a learned potential that was trained on PBE), at its own relaxed structure and not DFT's", "program": "UPET 0.3.1; MACE 0.3.16; ASE 3.30", "values": {"formation energy": -0.576}, "vCPU_hours": 0.21, "longest_run": "The learned potentials MACE-MPA-0, PET-MAD, PET-OMat and PET-OMATPES, relaxation in each (28 atoms): 31 s on 4 vCPUs (Intel Xeon)", "time_is_shared_with": ["PET-MAD", "PET-OMATPES", "PET-OMat"]}, {"method": "PET-MAD (a learned potential that was trained on r²SCAN), at its own relaxed structure and not DFT's", "program": "UPET 0.3.1; MACE 0.3.16; ASE 3.30", "values": {"formation energy": -0.654}, "vCPU_hours": 0.21, "longest_run": "The learned potentials MACE-MPA-0, PET-MAD, PET-OMat and PET-OMATPES, relaxation in each (28 atoms): 31 s on 4 vCPUs (Intel Xeon)", "time_is_shared_with": ["PET-OMATPES", "PET-OMat", "MACE-MPA-0"]}, {"method": "PET-OMat (a learned potential that was trained on PBE), at its own relaxed structure and not DFT's", "program": "UPET 0.3.1; MACE 0.3.16; ASE 3.30", "values": {"formation energy": -0.575}, "vCPU_hours": 0.21, "longest_run": "The learned potentials MACE-MPA-0, PET-MAD, PET-OMat and PET-OMATPES, relaxation in each (28 atoms): 31 s on 4 vCPUs (Intel Xeon)", "time_is_shared_with": ["PET-MAD", "PET-OMATPES", "MACE-MPA-0"]}, {"method": "PET-OMATPES (a learned potential that was trained on r²SCAN), at its own relaxed structure and not DFT's", "program": "UPET 0.3.1; MACE 0.3.16; ASE 3.30", "values": {"formation energy": -0.641}, "vCPU_hours": 0.21, "longest_run": "The learned potentials MACE-MPA-0, PET-MAD, PET-OMat and PET-OMATPES, relaxation in each (28 atoms): 31 s on 4 vCPUs (Intel Xeon)", "time_is_shared_with": ["PET-MAD", "PET-OMat", "MACE-MPA-0"]}], "the local density approximation": [{"method": "LDA", "program": "our DFT code", "notes": ["Its PAW files were made for PBE, and in tests two programs' LDA formation energies typically differed by 0.01 eV per atom, and by 0.02 in oxides."], "values": {"formation energy": -0.637}, "volume_above_measured_percent": -4.6, "vCPU_hours": 0.03, "longest_run": "Our DFT code, LDA relaxation (3 atoms, 7,200 k-points, 4 steps): 6 s on 4 vCPUs (AMD EPYC)"}], "GGAs": [{"method": "BLYP", "program": "our DFT code", "values": {"formation energy": -0.544}, "volume_above_measured_percent": 2.6, "vCPU_hours": 0.027, "longest_run": "Our DFT code, BLYP relaxation (3 atoms, 6,800 k-points, 5 steps): 7 s on 4 vCPUs (AMD EPYC)"}, {"method": "PBE", "program": "VASP 6.6.1", "values": {"formation energy": -0.578}, "volume_above_measured_percent": -0.2}, {"method": "PBE", "program": "our DFT code", "values": {"formation energy": -0.579}, "volume_above_measured_percent": -0.2, "vCPU_hours": 0.028, "longest_run": "Our DFT code, PBE relaxation (3 atoms, 6,800 k-points, 5 steps): 7 s on 4 vCPUs (AMD EPYC)"}, {"method": "PBEsol", "program": "our DFT code", "values": {"formation energy": -0.629}, "volume_above_measured_percent": -2.4, "vCPU_hours": 0.031, "longest_run": "Our DFT code, PBEsol relaxation (3 atoms, 6,800 k-points, 5 steps): 7 s on 4 vCPUs (AMD EPYC)"}, {"method": "PBEsol", "program": "VASP 6.6.1", "values": {"formation energy": -0.63}, "volume_above_measured_percent": -2.4}, {"method": "revPBE", "program": "our DFT code", "values": {"formation energy": -0.566}, "volume_above_measured_percent": 1.2, "vCPU_hours": 0.028, "longest_run": "Our DFT code, revPBE relaxation (3 atoms, 6,800 k-points, 5 steps): 7 s on 4 vCPUs (AMD EPYC)"}, {"method": "RPBE", "program": "our DFT code", "values": {"formation energy": -0.558}, "volume_above_measured_percent": 1.7, "vCPU_hours": 0.028, "longest_run": "Our DFT code, RPBE relaxation (3 atoms, 6,800 k-points, 4 steps): 6 s on 4 vCPUs (AMD EPYC)"}], "GGAs with dispersion forces": [{"method": "BEEF-vdW", "program": "VASP 6.6.1", "values": {"formation energy": -0.589}, "volume_above_measured_percent": -0.2}, {"method": "optB86b-vdW", "program": "VASP 6.6.1", "values": {"formation energy": -0.65}, "volume_above_measured_percent": -0.8}, {"method": "PBE+D3", "program": "our DFT code", "values": {"formation energy": -0.642}, "volume_above_measured_percent": -2.7, "vCPU_hours": 0.028, "longest_run": "Our DFT code, PBE+D3 relaxation (3 atoms, 6,800 k-points, 5 steps): 7 s on 4 vCPUs (AMD EPYC)"}, {"method": "rev-vdW-DF2", "program": "VASP 6.6.1", "values": {"formation energy": -0.634}, "volume_above_measured_percent": -1.0}, {"method": "revPBE+D3", "program": "our DFT code", "values": {"formation energy": -0.679}, "volume_above_measured_percent": -3.6, "vCPU_hours": 0.033, "longest_run": "Our DFT code, revPBE+D3 relaxation (3 atoms, 6,800 k-points, 5 steps): 10 s on 4 vCPUs (Intel Xeon)"}, {"method": "rVV10", "program": "VASP 6.6.1", "values": {"formation energy": -0.53}, "volume_above_measured_percent": 0.8}, {"method": "vdW-DF-cx", "program": "VASP 6.6.1", "values": {"formation energy": -0.671}, "volume_above_measured_percent": -1.3}, {"method": "vdW-DF2", "program": "VASP 6.6.1", "values": {"formation energy": -0.495}, "volume_above_measured_percent": 3.5}, {"method": "vdW-DF3-opt2", "program": "VASP 6.6.1", "values": {"formation energy": -0.637}, "volume_above_measured_percent": -1.3}, {"method": "BEEF-vdW, with its ensemble's spread", "program": "VASP 6.6.1", "relaxed_again_from": "r²SCAN", "uncertainty_of_the_calculation": {"formation energy": 0.09}, "values": {"formation energy": -0.589}}], "meta-GGAs": [{"method": "LAK", "program": "VASP 6.6.1", "values": {"formation energy": -0.557}, "volume_above_measured_percent": 1.6, "notes_on_the_results": {"notes": ["Its formation energy is from hcp Y (space group P6_3/mmc, ferromagnetic in LAK, unlike the real metal) and α-rhombohedral B (space group R-3m)."]}}, {"method": "MS2", "program": "VASP 6.6.1", "values": {"formation energy": -0.59}, "volume_above_measured_percent": -1.3, "notes_on_the_results": {"notes": ["Its formation energy is from hcp Y (space group P6_3/mmc, ferromagnetic in MS2, unlike the real metal) and α-rhombohedral B (space group R-3m)."]}}, {"method": "revTPSS", "program": "VASP 6.6.1", "notes": ["In our tests this functional took one or more elements, which it isn't run on, to energies that seem too low by over 0.1 eV per atom. A compound could do the same."], "values": {"formation energy": -0.642}, "volume_above_measured_percent": -1.5}, {"method": "r²SCAN", "program": "our DFT code", "values": {"formation energy": -0.629, "cohesive energy": 6.13}, "volume_above_measured_percent": 0.2, "vCPU_hours": 0.03, "longest_run": "Our DFT code, r²SCAN relaxation (3 atoms, 6,800 k-points, 4 steps): 7 s on 4 vCPUs (AMD EPYC)", "notes_on_the_results": {"notes": ["Its formation energy is from hcp Y (space group P6_3/mmc, ferromagnetic in r²SCAN, unlike the real metal; the moments lower it by about 40 meV per atom) and α-rhombohedral B (space group R-3m)."]}}, {"method": "r²SCAN", "program": "VASP 6.6.1", "values": {"formation energy": -0.635, "cohesive energy": 6.12}, "volume_above_measured_percent": 0.2, "notes_on_the_results": {"notes": ["Its formation energy is from hcp Y (space group P6_3/mmc, ferromagnetic in r²SCAN, unlike the real metal; the moments lower it by about 40 meV per atom) and α-rhombohedral B (space group R-3m)."]}}, {"method": "r²SCAN", "program": "ABINIT 10.8.3", "values": {"formation energy": -0.633}, "volume_above_measured_percent": 0.2, "notes_on_the_results": {"notes": ["Its formation energy is from hcp Y (space group P6_3/mmc, ferromagnetic in r²SCAN, unlike the real metal; the moments lower it by about 40 meV per atom) and α-rhombohedral B (space group R-3m)."]}}, {"method": "r²SCAN+D3", "program": "our DFT code", "values": {"formation energy": -0.659}, "volume_above_measured_percent": -1.0, "vCPU_hours": 0.041, "longest_run": "Our DFT code, r²SCAN+D3 relaxation (3 atoms, 6,800 k-points, 4 steps): 11 s on 4 vCPUs (Intel Xeon)", "notes_on_the_results": {"notes": ["Its formation energy is from hcp Y (space group P6_3/mmc, ferromagnetic in r²SCAN+D3, unlike the real metal; the moments lower it by about 40 meV per atom) and α-rhombohedral B (space group R-3m)."]}}, {"method": "r²SCAN+D4", "program": "our DFT code", "values": {"formation energy": -0.658}, "volume_above_measured_percent": -0.7, "vCPU_hours": 0.032, "longest_run": "Our DFT code, r²SCAN+D4 relaxation (3 atoms, 6,800 k-points, 4 steps): 7 s on 4 vCPUs (AMD EPYC)", "notes_on_the_results": {"notes": ["Its formation energy is from hcp Y (space group P6_3/mmc, ferromagnetic in r²SCAN+D4, unlike the real metal; the moments lower it by about 40 meV per atom) and α-rhombohedral B (space group R-3m)."]}}, {"method": "r²SCAN+rVV10", "program": "our DFT code", "values": {"formation energy": -0.653, "cohesive energy": 6.3}, "volume_above_measured_percent": -0.3, "vCPU_hours": 0.069, "longest_run": "Our DFT code, r²SCAN+rVV10 relaxation (3 atoms, 6,800 k-points, 4 steps): 9 s on 16 vCPUs (Intel Xeon)", "notes_on_the_results": {"notes": ["Its formation energy is from hcp Y (space group P6_3/mmc, ferromagnetic in r²SCAN+rVV10, unlike the real metal; the moments lower it by about 40 meV per atom) and α-rhombohedral B (space group R-3m)."]}}, {"method": "SCAN", "program": "VASP 6.6.1", "values": {"formation energy": -0.605}, "volume_above_measured_percent": -0.7, "notes_on_the_results": {"notes": ["Its formation energy is from hcp Y (space group P6_3/mmc, ferromagnetic in SCAN, unlike the real metal) and α-rhombohedral B (space group R-3m)."]}}], "hybrid functionals": [{"method": "B3LYP", "program": "our DFT code", "values": {"formation energy": -0.584}, "volume_above_measured_percent": 1.1, "vCPU_hours": 0.33, "longest_run": "Our DFT code, B3LYP relaxation (3 atoms, 800 k-points, 6 steps): 67 s on 16 vCPUs (Intel Xeon)", "notes_on_the_results": {"notes": ["Its formation energy is from hcp Y (space group P6_3/mmc, antiferromagnetic in the lowest state that our search found in B3LYP, unlike the real metal) and α-rhombohedral B (space group R-3m)."]}}, {"method": "HSE06", "program": "our DFT code", "values": {"formation energy": -0.61}, "volume_above_measured_percent": -0.9, "vCPU_hours": 0.68, "longest_run": "Our DFT code, HSE06 relaxation (3 atoms, 800 k-points, 6 steps): 2.4 min on 16 vCPUs (AMD EPYC)", "notes_on_the_results": {"notes": ["Its formation energy is from hcp Y (space group P6_3/mmc, ferromagnetic in the lowest state that our search found in HSE06, unlike the real metal; the moments lower it by about 50 meV per atom) and α-rhombohedral B (space group R-3m)."]}}, {"method": "HSE06", "program": "VASP 6.6.1", "values": {"formation energy": -0.609}, "volume_above_measured_percent": -1.0, "notes_on_the_results": {"notes": ["Its formation energy is from hcp Y (space group P6_3/mmc, ferromagnetic in the lowest state that our search found in HSE06, unlike the real metal; the moments lower it by about 50 meV per atom) and α-rhombohedral B (space group R-3m)."]}}, {"method": "HSE06+D3", "program": "our DFT code", "values": {"formation energy": -0.719}, "volume_above_measured_percent": -4.1, "vCPU_hours": 0.37, "longest_run": "Our DFT code, HSE06+D3 relaxation (3 atoms, 800 k-points, 6 steps): 67 s on 16 vCPUs (AMD EPYC)", "notes_on_the_results": {"notes": ["Its formation energy is from hcp Y (space group P6_3/mmc, antiferromagnetic in the lowest state that our search found in HSE06+D3, unlike the real metal) and α-rhombohedral B (space group R-3m)."]}}, {"method": "HSEsol", "program": "our DFT code", "values": {"formation energy": -0.65}, "volume_above_measured_percent": -2.4, "vCPU_hours": 0.34, "longest_run": "Our DFT code, HSEsol relaxation (3 atoms, 800 k-points, 6 steps): 69 s on 16 vCPUs (AMD EPYC)", "notes_on_the_results": {"notes": ["Its formation energy is from hcp Y (space group P6_3/mmc, ferromagnetic in the lowest state that our search found in HSEsol, unlike the real metal) and α-rhombohedral B (space group R-3m)."]}}, {"method": "PBE0", "program": "our DFT code", "values": {"formation energy": -0.605}, "volume_above_measured_percent": -0.9, "vCPU_hours": 0.4, "longest_run": "Our DFT code, PBE0 relaxation (3 atoms, 800 k-points, 6 steps): 82 s on 16 vCPUs (Intel Xeon)", "notes_on_the_results": {"notes": ["Its formation energy is from hcp Y (space group P6_3/mmc, ferromagnetic in the lowest state that our search found in PBE0, unlike the real metal) and α-rhombohedral B (space group R-3m)."]}}, {"method": "r²SCAN0", "program": "our DFT code", "values": {"formation energy": -0.621}, "volume_above_measured_percent": -0.5, "vCPU_hours": 0.61, "longest_run": "Our DFT code, r²SCAN0 relaxation (3 atoms, 800 k-points, 6 steps): 2.1 min on 16 vCPUs (Intel Xeon)", "notes_on_the_results": {"notes": ["Its formation energy is from hcp Y (space group P6_3/mmc, antiferromagnetic in the lowest state that our search found in r²SCAN0, unlike the real metal) and α-rhombohedral B (space group R-3m)."]}}, {"method": "r²SCANh", "program": "our DFT code", "values": {"formation energy": -0.627}, "volume_above_measured_percent": -0.1, "vCPU_hours": 0.38, "longest_run": "Our DFT code, r²SCANh relaxation (3 atoms, 800 k-points, 5 steps): 78 s on 16 vCPUs (Intel Xeon)", "notes_on_the_results": {"notes": ["Its formation energy is from hcp Y (space group P6_3/mmc, ferromagnetic in the lowest state that our search found in r²SCANh, unlike the real metal; the moments lower it by about 75 meV per atom) and α-rhombohedral B (space group R-3m)."]}}], "the RPA": [{"method": "RPA", "program": "VASP 6.6.1", "structure_from": "r²SCAN", "uncertainty_of_the_calculation": {"formation energy": 0.03, "cohesive energy": 0.1}, "notes": ["The RPA's orbitals, r²SCAN's and not PBEsol's, were chosen here partly because they matched measured energies and volumes slightly better, in tests that may have included this crystal."], "values": {"formation energy": -0.65, "cohesive energy": 5.81}}]}, "without_a_value": [{"methods": ["AM05 in VASP"], "why": "Our set-up doesn't run it."}, {"methods": ["optB88-vdW in VASP"], "why": "Our set-up doesn't run it."}, {"methods": ["r²SCAN-L in VASP"], "why": "Our set-up doesn't run it."}, {"methods": ["OFR2 in VASP"], "why": "Our set-up doesn't run it."}, {"methods": ["AFQMC on cohesion, on r²SCAN in our DFT code"], "why": "Our set-up doesn't run it: As it's set up here, AFQMC walks closed shells at one k-point, so it takes only an insulator without moments, and this crystal isn't one."}, {"methods": ["diffusion Monte Carlo on cohesion, on r²SCAN in our DFT code"], "why": "Our set-up doesn't run it: As it's set up here, diffusion Monte Carlo takes only an insulator without moments, and this crystal isn't one."}]}